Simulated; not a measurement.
{"formula": "NiRh4Ge2", "space_group": "R-3m", "property": "Bader charges", "method": {"name": "r²SCAN, with Bader's analysis of the density", "program": "our DFT code", "known_error": "In our tests on over 100 crystals, our DFT code's and VASP's mean charges of an element differed by 0.01 e in the median, and by about 0.3 e at most, in perchlorates, where our DFT code's match a calculation with all the electrons."}, "notes": ["Sites are numbered by element in the order of the structure's list, and are given only where an element's atoms differ by 0.05 e or more.", "A Bader charge is not an oxidation state: in a salt it's usually smaller, and in an alloy it also counts how the atoms share the space.", "Our own script averages the atoms' charges, and gives any maximum of the density on a bond between two like atoms of a non-metal or metalloid to those atoms.", "Electrons between the atoms, as in an electride, count as an atom's unless the density has a maximum there.", "The remaining notes are on the crystal's structure and ground state.", "r²SCAN can give a metal moments that are too large, or that the real one lacks, and can choose the wrong order."], "values": {"mean_charges_e": {"Ni": 0.31, "Rh": -0.32, "Ge": 0.49}, "charges_of_unlike_sites_e": {"Rh1": -0.29, "Rh2": -0.35}, "mean_basin_volumes_Å3": {"Ni": 9.6, "Rh": 16.2, "Ge": 12.2}}, "structure": {"cell": {"a": 4.116, "c": 20.219}, "sites": [["Ni", "3a", 0, 0, 0], ["Rh", "6c", 0, 0, 0.1244], ["Rh", "6c", 0, 0, 0.3735], ["Ge", "6c", 0, 0, 0.2463]], "relaxed_in": "r²SCAN", "starting_structure": "a calculated one from the Alexandria database"}, "ground_state": {"method": "r²SCAN", "program": "our DFT code", "energy_above_hull_meV_per_atom": 5, "magnetic_order": "ferromagnetic"}, "run_times": {"this_property": ["Our DFT code, r²SCAN single point with Bader charges (7 atoms, 1,600 k-points, spin-polarised): 56 s on 16 vCPUs (AMD EPYC)."]}}